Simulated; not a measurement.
{"formula": "ScCo4In", "space_group": "P6_3mc", "property": "relaxed structure and formation energy", "method": {"name": "r²SCAN", "program": "dft", "known_error": "On magnetic metals in our tests, it missed measured formation enthalpies by 0.08 eV per atom and volumes by 2% on average. Its competing phases and elements may have used any of our builds. Put on one zero, their energies agreed within 0.13 meV per atom in nine of ten, but about one magnetic run in fifty ended in another state."}, "notes": ["A learned potential took the relaxation's first steps, and DFT finished it. No distortion of lower symmetry was looked for, except any that an order of spins or orbitals brings, so the crystal may be unstable against one.", "The hull is built from a list of measured and predicted phases of these elements, in the same method. Most of those were relaxed by a learned potential and then loosely by DFT, which in a few left the potential's cell as it was.", "In our tests the cohesive energies of 22 transition metals missed by 0.4 eV per atom on average, and a compound carries its elements' errors in proportion.", "The states at the Fermi level are averaged over about 0.1 eV.", "A label such as Sc1 counts that element's sites, in the structure's order.", "The formation energy is relative to hcp Sc (ferromagnetic in r²SCAN, unlike the real metal; the moments lower that metal by about 40 meV per Sc atom), ferromagnetic fcc Co (lower in r²SCAN than its usual form) and tetragonal In.", "r²SCAN puts the magnetic metals Cr, Fe and Co too low in energy beside many of their compounds, so one that has been made can seem unstable, most of all where that element is among its competing phases. In our tests, the formation energies of CoSb, Co₂P, Zr₂Co, HfCo₂, FeGe, FeSi and Cr₃Si lay about 0.1 to 0.2 eV per atom above measured ones, but those of Pt's alloys with Cr or Fe (CrPt₃, FePt, FePt₃ and Fe₃Pt) lay about as far below.", "r²SCAN can give a metal moments that are too large, or that the real one lacks, and can choose the wrong order."], "caution": "Some of these results are doubtful; see the notes after them.", "values": {"formation_energy_eV_per_atom": -0.183, "energy_above_hull_meV_per_atom": 6, "cohesive_energy_eV_per_atom": 4.41, "band_gap_eV": 0.0, "states_at_fermi_level_per_eV_per_atom": 0.99, "unenhanced_sommerfeld_coefficient_mJ_per_K2_per_mol_of_atoms": 2.34, "density_g_per_cm3": 7.93, "volume_Å3_per_atom": 13.81, "magnetic_order": "ferromagnetic", "kind_of_order_is_decided_in_this_method": true, "net_moment_μB_per_formula_unit": 6.51, "dimensions_of_bonding": 3, "is_polar": true, "nearest_neighbours_Å": {"Co–Co": 2.42, "Co–In": 2.85, "Sc–Co": 2.86}, "neighbours": {"Sc1 and Sc2": "12 Co at 2.86 to 2.88 Å and 4 In at 2.99 to 3.00 Å", "Co1, Co2, Co3 and Co4": "6 Co at 2.42 to 2.47 Å, 3 In at 2.85 to 2.88 Å and 3 Sc at 2.86 to 2.88 Å [icosahedron]", "In1 and In2": "12 Co at 2.85 to 2.88 Å and 4 Sc at 2.99 to 3.00 Å"}, "lowest_mixture_of_other_formulas": [{"formula": "Co", "share_of_atoms": 0.597}, {"formula": "Sc11Co4In9", "space_group": "Cmmm", "share_of_atoms": 0.21, "formation_energy_eV_per_atom": -0.494, "structure_is_from": "Alexandria"}, {"formula": "Sc4Co2In5", "space_group": "P2/m", "share_of_atoms": 0.193, "formation_energy_eV_per_atom": -0.44, "structure_is_from": "OQMD"}], "energy_above_that_mixture_meV_per_atom": 6}, "structure": {"cell": {"a": 4.893, "c": 15.984}, "sites": [["Sc", "2a", 0, 0, 0], ["Sc", "2b", "1/3", "2/3", 0.2498], ["Co", "2b", "1/3", "2/3", 0.7177], ["Co", "2b", "1/3", "2/3", 0.9668], ["Co", "6c", 0.1647, 0.8353, 0.8425], ["Co", "6c", 0.4987, 0.5013, 0.0923], ["In", "2a", 0, 0, 0.1872], ["In", "2b", "1/3", "2/3", 0.4369]], "relaxed_in": "r²SCAN", "before_relaxation": {"source": "a calculated one from the Open Quantum Materials Database", "space_group": "P6_3mc", "cell": {"a": 4.86, "c": 15.929}, "sites": [["Sc", "2a", 0, 0, 0], ["Sc", "2b", "1/3", "2/3", 0.2478], ["Co", "2b", "1/3", "2/3", 0.7164], ["Co", "2b", "1/3", "2/3", 0.9642], ["Co", "6c", 0.1641, 0.8359, 0.8414], ["Co", "6c", 0.4998, 0.5002, 0.0914], ["In", "2a", 0, 0, 0.1854], ["In", "2b", "1/3", "2/3", 0.4355]]}}, "notes_on_the_results": {"notes": ["Another structure of this formula, one built by analogy with a form of ScNi₄In, in space group F-43m, lies 1 meV per atom above the crystal, which counts as a tie, and has nearly the same volume."]}, "run_times": {"relaxation_and_ground_state": ["The learned potential PET-OMat, first guess at the structure, which DFT may not use (24 atoms): 7 s on 4 vCPUs (AMD EPYC).", "r²SCAN single point (24 atoms, 50 k-points, spin-polarised): 3.9 min on 4 vCPUs (Intel Xeon).", "r²SCAN single point (24 atoms, 192 k-points, spin-polarised, light settings): 83 s on 16 vCPUs (Intel Xeon).", "r²SCAN relaxation, 7 runs (24 atoms, spin-polarised): from 97 s (192 k-points, 2 steps) to 3.5 min (400 k-points, 5 steps) on 16 vCPUs (Intel Xeon), summing to 15 min.", "r²SCAN single point (24 atoms, 192 k-points, light settings): 40 s on 4 vCPUs (AMD EPYC).", "r²SCAN single point, 27 runs (spin-polarised): from 28 s to 6.5 min (both of those: 24 atoms, 192 k-points, light settings) on 16 vCPUs (Intel Xeon), summing to 45 min.", "r²SCAN single point with band energies (24 atoms, 400 k-points, bands at 90 k-points, spin-polarised): 3.0 min on 16 vCPUs (Intel Xeon).", "Together these used 18 vCPU-hours."]}}